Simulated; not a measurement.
{"formula": "CaZnPb", "space_group": "P6_3mc", "property": "Seebeck coefficient against doping and temperature", "of": {"carriers": "electrons"}, "method": {"name": "Boltzmann equation at a constant relaxation time, on HSE06's bands with spin–orbit coupling, as our own script fitted them to its levels and r²SCAN's", "program": "The DFT code and BoltzTraP2 26.3.1", "known_error": "In our tests on five undoped semimetals at 300 K, it had the wrong sign in two, and missed the measured coefficients by 8 to 79 μV/K, while it gave another, Fe₂VAl, a false gap of about 1 eV. In later tests with the DFT code on ScAs and WSi₂, whose bands overlap by over 1 eV, it had the right signs, and missed their small coefficients by up to 7 μV/K. Our only test on a doped crystal whose bands overlap by over 0.1 eV in r²SCAN was Cu₃SbSe₄, which is really a semiconductor, and there it missed measured coefficients by up to 370 μV/K."}, "notes": ["BoltzTraP2 interpolated the bands from 607 k-points that symmetry leaves distinct, and misses further points near the edges by about 5 meV.", "Each mass is that of one parabolic band with as many electrons and the same conductivity or Seebeck coefficient. Those are of the electrons alone, and count the undoped crystal's own among them.", "The values without an axis are for grains of all orientations side by side.", "While one sign of carrier conducts, the coefficient depends on how the relaxation time changes with energy, and not on its length. The second set of values has scattering in proportion to the density of states, which in doped crystals missed measurements by more, nearly always falling short, and sometimes had the wrong sign. Among undoped semimetals it had the measured sign in CoSi, NbP, NbAs, TaAs and ScAs, but on r²SCAN's bands not in Fe₂VAl.", "Doping only moves the Fermi level in the static crystal's bands, which is crude at 10²¹ per cm³. Phonon drag and polarons are left out, and whether the crystal can be so doped or so heated isn't calculated."], "caution": "Some of these results are doubtful; see the notes after them.", "structure": {"cell": {"a": 4.726, "c": 7.691}, "sites": [["Ca", "2a", 0, 0, 0], ["Zn", "2b", "1/3", "2/3", 0.1861], ["Pb", "2b", "1/3", "2/3", 0.7822]], "relaxed_in": "r²SCAN", "starting_structure": "a calculated one from the Materials Cloud three-dimensional crystals database, as copied in the data set Massive Atomic Diversity"}, "values": {"net_doping_per_cm3": [1e+18, 1e+19, 1e+20, 1e+21], "seebeck_coefficient_microvolt_per_K": {"300 K": [-23, -23, -25, -24], "600 K": [-42, -43, -46, -46], "900 K": [-55, -56, -60, -63]}, "seebeck_coefficient_with_scattering_by_density_of_states_microvolt_per_K": {"300 K": [2, 2, 2, -14], "600 K": [5, 5, 2, -21], "900 K": [9, 9, 5, -20]}, "seebeck_coefficient_by_axis_microvolt_per_K": {"a": {"300 K": [-28, -28, -30, -24], "600 K": [-52, -53, -55, -47], "900 K": [-69, -69, -71, -65]}, "c": {"300 K": [2, 2, 0, -21], "600 K": [3, 3, -2, -38], "900 K": [4, 4, -2, -47]}}, "conductivity_over_relaxation_time_1e18_per_ohm_m_s": {"300 K": [65, 66, 71, 130], "600 K": [68, 69, 73, 130], "900 K": [72, 72, 77, 130]}, "conductivity_over_relaxation_time_by_axis_1e18_per_ohm_m_s": {"a": {"300 K": [81, 81, 89, 170], "600 K": [84, 85, 92, 170], "900 K": [88, 89, 95, 170]}, "c": {"300 K": [35, 35, 35, 44], "600 K": [36, 36, 36, 46], "900 K": [39, 39, 39, 48]}}, "undoped_seebeck_coefficient_microvolt_per_K": {"300 K": -23, "600 K": -42, "900 K": -55}, "undoped_seebeck_coefficient_with_scattering_by_density_of_states_microvolt_per_K": {"300 K": 2, "600 K": 5, "900 K": 9}, "undoped_seebeck_coefficient_by_axis_microvolt_per_K": {"a": {"300 K": -28, "600 K": -52, "900 K": -69}, "c": {"300 K": 2, "600 K": 3, "900 K": 4}}, "undoped_conductivity_over_relaxation_time_1e18_per_ohm_m_s": {"300 K": 65, "600 K": 68, "900 K": 72}, "undoped_conductivity_over_relaxation_time_by_axis_1e18_per_ohm_m_s": {"a": {"300 K": 81, "600 K": 84, "900 K": 88}, "c": {"300 K": 35, "600 K": 37, "900 K": 39}}, "undoped_carriers_of_each_sign_per_cm3": {"300 K": 3.4e+20, "600 K": 3.6e+20, "900 K": 3.9e+20}, "fermi_level_above_the_conduction_band_bottom_eV": {"300 K": [0.22, 0.22, 0.24, 0.4], "600 K": [0.21, 0.21, 0.23, 0.4], "900 K": [0.19, 0.2, 0.22, 0.39]}, "conductivity_mass_in_electron_masses": {"300 K": [0.27, 0.27, 0.27, 0.3], "600 K": [0.27, 0.27, 0.28, 0.3], "900 K": [0.28, 0.28, 0.29, 0.31]}, "seebeck_mass_in_electron_masses": {"300 K": [0.84, 0.85, 0.9, 1.2], "600 K": [0.93, 0.94, 0.97, 1.2], "900 K": [1.0, 1.0, 1.0, 1.2]}, "highest_power_factor_over_relaxation_time_1e10_W_per_m_K2_s": {"300 K": 8.3, "600 K": 27, "900 K": 51}, "doping_at_that_power_factor_per_cm3": {"300 K": 6e+20, "600 K": 9e+20, "900 K": 1e+21}, "seebeck_coefficient_at_that_power_factor_microvolt_per_K": {"300 K": -28, "600 K": -47, "900 K": -63}, "overlap_of_these_bands_eV": 0.61}, "ground_state": {"method": "r²SCAN", "program": "dft", "energy_above_hull_meV_per_atom": 0, "magnetic_order": "none"}, "notes_on_the_results": {"notes": ["The bands are r²SCAN's, corrected by a fit to HSE06's own levels at 56 k-points. Near the edges the fit misses a point that is left out of it by about 12 meV, on average.", "The bands have an overlap of 0.61 eV, against an overlap of 0.49 eV in r²SCAN with spin–orbit coupling. A narrow gap or an overlap can change much with the method, and these results with it.", "Within 0.3 eV of their bottom, the conduction bands have minima at M (3 valleys). Valleys with a barrier of under 15 meV between them count as one.", "If the real crystal has a gap, even HSE06 may leave it too narrow or closed, since the structure was relaxed without one, which can move the bonds that set it.", "The undoped crystal's own electrons and holes change the coefficient by 10 μV/K or more up to 10²¹ per cm³ at 300 K, up to 10²¹ at 600 K and up to 10²¹ at 900 K, and the second set's often at heavier doping and lower temperature too. Those values hang on the overlap, and on giving electrons and holes the same relaxation time.", "The undoped values hang on the overlap, and the coefficient above all on the assumption that electrons and holes have the same relaxation time. At 300, 600 and 900 K the two sets disagree even in its sign, so the bands alone don't settle it.", "The highest power factor is sought among the dopings of 10¹⁷ to 10²¹ per cm³ that give the coefficient the carriers' own sign, and leave the Fermi level within 0.5 eV of the overlap. At 900 K it is still rising at one of those limits. At 300, 600 and 900 K its coefficient is under 100 μV/K in size, so the carriers' own conduction of heat would leave a poor thermoelectric.", "The remaining notes are on the crystal's structure and ground state.", "Learned potentials relaxed some other structures of this formula and put them higher, and DFT didn't calculate them, so one may still be lower.", "Spin–orbit coupling takes the ground state's density of states at the Fermi level from 0.10 to 0.13 per eV per atom."]}, "run_times": {"this_property": ["r²SCAN+SOC single point with band energies, 9 runs (6 atoms, 486 k-points): from 11 s (bands at 8 k-points) to 41 s (bands at 121 k-points) on 16 vCPUs (AMD EPYC), summing to 3.4 min.", "Gaussian-process model of a hybrid's correction to the bands, 4 runs: 1 to 3 s each on 4 vCPUs (AMD EPYC), summing to 9 s.", "HSE06+SOC single point with band energies, 3 runs (6 atoms, 48 k-points, light settings): from 1.9 min (bands at 15 k-points) to 2.1 min (bands at 18 k-points) on 16 vCPUs (AMD EPYC), summing to 6.0 min.", "BoltzTraP2, band interpolation and Boltzmann transport (6 atoms, 16 bands, 607 irreducible k-points): 35 s on 4 vCPUs (AMD EPYC).", "BoltzTraP2, band interpolation and search for valleys (6 atoms, 16 bands, 607 irreducible k-points): 27 s on 4 vCPUs (AMD EPYC).", "Together these used 2.6 vCPU-hours."]}}